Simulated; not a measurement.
{"formula": "Pb2SnAt6", "space_group": "C2/m", "property": "Bader charges", "method": {"name": "r²SCAN+rVV10, with Bader's analysis of the density", "program": "our DFT code", "known_error": "In our tests on over 100 crystals, our DFT code's and VASP's mean charges of an element differed by 0.01 e in the median, and by about 0.3 e at most, in perchlorates, where our DFT code's match a calculation with all the electrons."}, "notes": ["A Bader charge is not an oxidation state: in a salt it's usually smaller, and in an alloy it also counts how the atoms share the space.", "Our own script averages the atoms' charges, and gives any maximum of the density on a bond between two like atoms of a non-metal or metalloid to those atoms.", "The values leave out spin–orbit coupling.", "The remaining notes are on the crystal's structure and ground state.", "Nearly all the compounds of At from which the hull is built are copies of like elements' compounds, so a missing competing phase is likelier than usual.", "Spin–orbit coupling, left out unless a result names it, is strong in At. In our r²SCAN tests it raised four astatides' formation energies by 0.2 eV per At atom, lowered KAtF₄'s by as much, and narrowed the astatides' gaps by up to 0.9 eV.", "The ground state's two gaps alone don't show whether spin–orbit coupling has inverted the bands.", "Without spin–orbit coupling, the gap in r²SCAN+rVV10 of a compound of Pb, Bi or Po can be far wider than the real one, as it is in PbTe and Bi₂Te₃.", "With spin–orbit coupling a gap in r²SCAN+rVV10 is usually too narrow, unless the bands are inverted, so it needn't be nearer the real one than the gap without."], "values": {"mean_charges_e": {"Pb": 0.86, "Sn": 0.81, "At": -0.42}, "mean_basin_volumes_Å3": {"Pb": 28.0, "Sn": 26.8, "At": 52.0}}, "structure": {"cell": {"a": 16.495, "b": 4.588, "c": 10.75, "beta": 103.6}, "sites": [["Pb", "4i", 0.3339, 0, 0.6678], ["Sn", "2a", 0, 0, 0], ["At", "4i", 0.0189, 0, 0.3095], ["At", "4i", 0.3134, 0, 0.3537], ["At", "4i", 0.3561, 0, 0.9817]], "relaxed_in": "r²SCAN+rVV10", "starting_structure": "a guess, made by putting other elements into another crystal's structure, with its cell estimated from like compounds, by learned potentials and a fit to DFT's volumes"}, "ground_state": {"method": "r²SCAN+rVV10", "program": "our DFT code", "energy_above_hull_meV_per_atom": 0, "magnetic_order": "none"}, "run_times": {"this_property": ["Our DFT code, r²SCAN+rVV10 single point with Bader charges (9 atoms, 120 k-points): 9 s on 16 vCPUs (AMD EPYC)."]}}